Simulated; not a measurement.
{"formula": "Sc6Ir2In", "space_group": "Immm", "property": "Bader charges", "method": {"name": "r²SCAN, with Bader's analysis of the density", "program": "our DFT code", "known_error": "In our tests on over 100 crystals, our DFT code's and VASP's mean charges of an element differed by 0.01 e in the median, and by about 0.3 e at most, in perchlorates, where our DFT code's match a calculation with all the electrons."}, "notes": ["Sites are numbered by element in the order of the structure's list, and are given only where an element's atoms differ by 0.05 e or more.", "A Bader charge is not an oxidation state: in a salt it's usually smaller, and in an alloy it also counts how the atoms share the space.", "Our own script averages the atoms' charges, and gives any maximum of the density on a bond between two like atoms of a non-metal or metalloid to those atoms.", "Electrons between the atoms, as in an electride, count as an atom's unless the density has a maximum there.", "The values leave out spin–orbit coupling."], "values": {"mean_charges_e": {"Sc": 1.28, "Ir": -2.75, "In": -2.2}, "charges_of_unlike_sites_e": {"Sc1": 1.1, "Sc2": 1.34, "Sc3": 1.42, "Ir1": -2.7, "Ir2": -2.79, "In1": -2.72, "In2": -1.68}, "mean_basin_volumes_Å3": {"Sc": 14.5, "Ir": 33.0, "In": 40.0}}, "structure": {"cell": {"a": 8.849, "b": 8.92, "c": 9.788}, "sites": [["Sc", "8l", 0, 0.2902, 0.2388], ["Sc", "8m", 0.1976, 0, 0.1695], ["Sc", "8n", 0.288, 0.3139, 0], ["Ir", "4g", 0, 0.1645, 0], ["Ir", "4i", 0, 0, 0.3647], ["In", "2b", 0, 0.5, 0.5], ["In", "2d", 0.5, 0, 0.5]], "relaxed_in": "r²SCAN", "starting_structure": "a calculated one from the Alexandria database"}, "ground_state": {"method": "r²SCAN", "program": "our DFT code", "energy_above_hull_meV_per_atom": 42, "magnetic_order": "none"}, "run_times": {"this_property": ["Our DFT code, r²SCAN single point with Bader charges (18 atoms, 256 k-points): 47 s on 16 vCPUs (Intel Xeon)."]}}